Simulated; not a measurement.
{"formula": "BaCu4S3", "space_group": "Cmcm", "property": "point defect", "of": {"defect": "Pm on Cu's site", "site": ["Cu", "8f", 0, 0.092, 0.5218]}, "method": {"name": "HSE06 supercell at one k-point, with the atoms held where r²SCAN left them after a search in PBEsol, and corrected for its size, with the 4f electrons of Pm held in the core, as many as Pm³⁺ has", "program": "VASP 6.6.1, with our DFT code for the band gap and the permittivities, and pydefect 0.10.1 for the correction", "known_error": "This sort of defect wasn't checked systematically, but donors' levels deeper than 0.1 eV were 0.3 eV from measured ones on average, and anion vacancies' 0.5 eV; any level at which the 4f shell of Pm gains or loses an electron is missing, and so is any charge that needs one."}, "notes": ["Only the nearest neighbours are listed, so longer bonds may be left out.", "A shallow level's depth isn't the hybrid's own, since the model takes its mass and permittivity from the study in r²SCAN.", "The remaining notes are on the crystal's structure and ground state.", "r²SCAN puts Cu's and Ag's filled d levels too high, so such a compound's gap is typically 0.6 to 1.1 eV too narrow, and can close."], "caution": "Some of these results are doubtful; see the notes after them.", "structure": {"cell": {"a": 3.93, "b": 14.476, "c": 10.099}, "sites": [["Ba", "4c", 0, 0.2544, 0.25], ["Cu", "8f", 0, 0.092, 0.5218], ["Cu", "8f", 0, 0.5026, 0.1267], ["S", "4c", 0, 0.9422, 0.25], ["S", "8f", 0, 0.3504, 0.5513]], "relaxed_in": "r²SCAN", "starting_structure": "a measured one from the Crystallography Open Database"}, "values": {"host_band_gap_eV": 0.88, "stable_charges": [2, 1, 0], "further_charges_may_be_stable": true, "transition_levels": [{"charges": "+2/+1", "above_valence_band_eV": 0.84, "below_conduction_band_eV": 0.04, "kind": "shallow donor"}, {"charges": "+1/0", "above_valence_band_eV": 0.87, "below_conduction_band_eV": 0.01, "kind": "shallow donor"}]}, "ground_state": {"method": "r²SCAN", "program": "our DFT code", "energy_above_hull_meV_per_atom": 9, "magnetic_order": "none"}, "notes_on_the_results": {"notes": ["The perfect crystal gains by a distortion that a defect or a carrier set off in another calculation, so it is probably unstable at 0 K, and these numbers are for the undistorted form.", "Charges from +2 to 0 were calculated, in a supercell of 80 atoms whose images lie 10.1 Å apart. There, at one mean-value k-point, away from Γ, VASP relaxed twelve defect structures with PBEsol, and then, with r²SCAN, the best at each charge that the defect held. A relaxation stops, often at its first step in the second functional, once it is predicted to gain under 4 meV more in the first or 8 meV in the second, and that gain is counted. One that runs out of steps may have up to 50 meV left. The size correction (after Kumagai and Oba) uses a static permittivity of 14 to 29 by axis, from our DFT code's perturbation theory with r²SCAN. That functional gives this crystal a direct gap of only 0.46 eV, so the permittivity is a rough one, from a coarse k-mesh that avoids the points of high symmetry. Of two sites it is on the one that is lowest at a charge of +2, by 0.44 eV in PBEsol. Its other charges were started only there, and on another site its levels may differ.", "VASP then ran HSE06 on two of the defect's structures and on the perfect cell, with the atoms held. Those are the states that were stable in r²SCAN or might become so, and the hybrid hasn't tested any other charge. The valence-band top is the perfect cell's highest level, moved by r²SCAN's step from its k-point to the true top, and the gap of 0.9 eV is HSE06's by our DFT code.", "As the Fermi level rises through the gap, the defect's charge goes from +2 to +1, then 0. (+2/+1) is shallow: no deeper state of its electron was found, and a hydrogen-like model with a calculated band mass of 0.3 free-electron masses binds it by roughly 0.04 eV. (+1/0) is shallow: no deeper state of its electron was found, and a hydrogen-like model with a calculated band mass of 0.3 free-electron masses binds it by roughly 0.01 eV. No negative state was found to be stable in the gap.", "Counting from the valence-band top, the study from r²SCAN's energies, in the same gap, has (+2/+1) shallow, about 0.04 eV from the conduction-band bottom by a hydrogen-like model; (+1/0) shallow, about 0.01 eV from the conduction-band bottom by a hydrogen-like model.", "At a charge of +2, it has 6 S at 2.76 to 3.02 Å and 5 Cu at 2.88 to 3.27 Å, where Cu had 3 S at 2.26 to 2.36 Å and 5 Cu at 2.62 to 2.79 Å, and lies 1.1 Å off the site, and 3 Cu atoms have moved 1.0 to 1.3 Å away from the defect's site.", "In HSE06 some of the charge is in a band at a charge of +1, so that state is left out.", "The 4f electrons of Pm are held in the core, so any band edge, level or trapping that they would bring is left out. No run was made at a negative charge, since the search stops where PBEsol shows no level of the defect's own for more electrons, so such a state isn't ruled out.", "These further numbers aren't settled. A state at a charge of +1 isn't counted, since some of the charge is in a band. If it is counted, then by HSE06's own states, at +2 and +1, (+2/+1) lies 0.32 eV inside the conduction band. The energy of so spread an electron depends on the cell. At its one k-point, the perfect crystal's lowest empty level lies 0.63 eV above the conduction-band bottom, and the electron gains up to 0.09 eV by exchange with itself."]}, "run_times": {"this_property": ["Our DFT code, r²SCAN single point (16 atoms, 48 k-points): 18 s on 4 vCPUs (AMD EPYC).", "Our DFT code, HSE06 single point with band energies (16 atoms, 81 k-points, bands at 1 k-point): 3.9 min on 16 vCPUs (AMD EPYC).", "Our DFT code, HSE06 single point (16 atoms, 81 k-points): 3.2 min on 16 vCPUs (AMD EPYC).", "Our DFT code, r²SCAN single point with band energies (16 atoms, 81 k-points, bands at 4 k-points): 20 s on 4 vCPUs (AMD EPYC).", "Our DFT code, r²SCAN DFPT permittivity and Born charges with their ground state (16 atoms, 48 k-points): 6.2 min on 16 vCPUs (AMD EPYC).", "Our DFT code, r²SCAN DFPT Γ-point phonons with their ground state (16 atoms, 48 k-points): 50 min on 16 vCPUs (AMD EPYC).", "pydefect, finite-size charge corrections, 11 runs: 2 to 4 s each on 4 vCPUs (AMD EPYC), summing to 30 s.", "Its runs, timed or not, include those on the perfect crystal, and the semilocal search for the defect's structures."]}}